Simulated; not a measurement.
{"series": "H at the O vacancy of amorphous SiO₂ in a stack of SiO₂ on the polar faces of GaN, by its depth at interface 1, the Ga face, (0001), of GaN under SiO₂", "what_changes": "its depth, and with it the local bonds and strain, which differ from site to site", "about": "These values are gathered from the members' own records, and the series may have further members that aren't given here. A pair of members is compared in the methods that have both. The methods disagree on it if two put it in opposite orders, each by more than any stated margin, and it's otherwise too close to tell if one is within that margin. Signs are counted likewise. A percentage is null where the mean size is within the margin. Agreement between methods doesn't show that they're right.", "quantities": [{"quantity": "the binding energy against the free atoms or radicals, in eV, with the Fermi level at mid-gap in GaN", "methods_and_checks": ["Plane-wave PAW DFT, with waves that fade out about a cutoff of 510 eV and end at 561, the one k-point (¼, ¼, ¼) and 0.01 eV of Gaussian smearing. The meta-GGA r²SCAN and the screened hybrid HSE06 each relaxed all the atoms, at a fixed lattice. The learned potential PET-MAD proposed the forms. Each defect is in its lowest held charge, and a group such as OH is whole unless a note says otherwise. A layer's band edges are calculated apart, in the same functional on a k-mesh, and lined up by the potential at its inner atoms. They are the bulk material's, and lack a thin layer's confinement, though a monolayer's are those of the lone sheet. A crystal's have r²SCAN's shift from spin–orbit coupling, which nothing else has, and a glass's lie in the tails of its bands. Against 10 measured activation energies of H₂'s reaction with dangling bonds and of the H's loss, with zero-point terms, HSE06 was 0.35 eV off on average (16% of their size). That missed our marks, but beat predicting no change between like cases. The others' mean misses were: HISS 0.36 eV (17%), r²SCAN 0.39 eV (18%). At the Si and Ge of a channel, its barriers counted from H₂ in the gas were on average 0.33 eV too low (21%), and its energies to free an H atom 0.48 eV too high (18%). Some of the measured barriers count from H₂ dissolved in the oxide, which could move that first error by 0.1 eV (6%) either way. Those are all in Si, SiGe, SiC or SiO₂, and no other material's, passivant's or step's energy was checked. r²SCAN's anharmonic X–H stretches were on average 2.6% from 12 measured ones, some of them on free surfaces. That failed our check, as it did no better between like cases than predicting no change. Against 10 measured levels of dangling bonds at Si and SiC under SiO₂, HSE06 was 0.58 eV off on average (28% of the gap). That failed our check, as it did no better between like cases than predicting no change. On Si its +1/0 levels were on average 0.31 eV too low (28%), and its 0/−1 levels 0.13 eV too high (12%). On SiC those of a C adatom over a second-layer C, which may not be the measured centre, were 2.01 eV too high (62%). On the hollow site, which was tried afterwards, its +1/0 level was 0.43 eV too low (13%), and its 0/−1 level 0.92 eV too high (28%). Against 46 measured levels of main-group defects in bulk crystals, placed in the middle of such stacks' channels, HSE06 gave a value for 43, and was 0.13 eV off on average (7% of the gap). That missed our marks, but beat predicting no change between like cases. Against 24 measured levels of transition metals placed likewise, HSE06 was 0.18 eV off on average (13% of the gap). That passed our check. Against 9 measured levels in insulators, which are less surely assigned, HSE06 gave a value for 7, and was 0.54 eV off on average (8% of the insulator's calculated gap), mostly too low. That missed our marks, but beat predicting no change between like cases. Against 36 measured valence offsets at insulators, HSE06 was 0.73 eV off on average (36% of their size), mostly too low. That missed our marks, but beat predicting no change between like cases. HSE06's isotropic hyperfine couplings were a median of 22% from 9 measured ones. That missed our marks, but beat predicting no change between like cases. For SiO₂ on the polar faces of GaN, the HSE06 barrier for holes from GaN into amorphous SiO₂, at its (0001) face, is 1.16 eV (53%) under the median of 4 laboratories' measurements, which span 1.4 eV. For SiO₂ on the polar faces of GaN, the HSE06 barrier for holes from GaN into amorphous SiO₂, at its (000-1) face, is 1.60 eV (60%) under the median of 2 laboratories' measurements, which span 1.1 eV. For SiO₂ on the polar faces of GaN, the HSE06 barrier for electrons from GaN into amorphous SiO₂, at its (0001) face, is 0.31 eV (11%) over one laboratory's measurement. For SiO₂ on the polar faces of GaN, the HSE06 barrier for electrons from GaN into amorphous SiO₂, at its (000-1) face, is 1.10 eV (52%) over one laboratory's measurement."], "members": [{"member": "at a depth of 0.7 Å (O153, which was bonded to two Ga and one Si)", "note": "At mid-gap HSE06 has the charge +2 when bare, and +1 with the passivant. In HSE06's charge +3 the passivant has left the vacancy's neighbours, and bonds only to O247. That charge's energies and levels are those of the open vacancy with the passivant beside it. Bare: In HSE06 these atoms have left their sites in the clean stack, by up to 2.9 Å: in charge −2, O243. The energies and levels of such a charge include that rearrangement. With the passivant: In HSE06 these atoms have left their sites in the clean stack, by up to 1.9 Å: in charge −1, H267. The energies and levels of such a charge include that rearrangement.", "HSE06": 3.29, "HISS": 3.34, "r²SCAN": 3.52}, {"member": "at a depth of 1.2 Å (O241, which was bonded to one Ga and one Si)", "note": "At mid-gap HSE06 has the charge +2 when bare, and +3 with the passivant. In HSE06's charge +3 the passivant has left the vacancy's neighbours, and bonds only to O247. That charge's energies and levels are those of the open vacancy with the passivant beside it. With the passivant: In HSE06 these atoms have left their sites in the clean stack, by up to 1.7 Å: in charge +3 and +1, Si204 and O243; in charge −1, O153, Si204 and O243. The energies and levels of such a charge include that rearrangement. With the passivant: In charge +1 the atoms ended in different forms in HSE06 and r²SCAN, so part of their difference is one of structure.", "HSE06": 2.52, "HISS": 2.54, "r²SCAN": 2.76}, {"member": "at a depth of 2.5 Å (O263, which was bonded to two Si)", "note": "At mid-gap HSE06 has the charge +2 when bare, and +1 with the passivant. In HSE06's charge +3 the passivant has left the vacancy's neighbours, and bonds only to O153. That charge's energies and levels are those of the open vacancy with the passivant beside it. In HSE06's charge +2 the passivant has left the vacancy's neighbours, and bonds only to O261. That charge's energies and levels are those of the open vacancy with the passivant beside it. In HSE06's charge +1 the passivant has left the vacancy's neighbours, and bonds only to O261. That charge's energies and levels are those of the open vacancy with the passivant beside it. In HSE06's charge −1 the passivant has left the defect's own atoms, and bonds to Ga144. Bare: In HSE06's charge +2 one of the stack's own H atoms has left its bond (Ga141–H155), which makes another defect. Its energy and levels include that reaction. With the passivant: In charge +1 the atoms ended in different forms in HSE06 and r²SCAN, so part of their difference is one of structure. With the passivant: In HSE06's charge +3 one of the stack's own H atoms has left its bond (Ga141–H155), which makes another defect. Its energy and levels include that reaction."}, {"member": "at a depth of 5.8 Å (O218, which was bonded to two Si)", "note": "At mid-gap HSE06 has the charge +2 when bare, and +1 with the passivant. In HSE06's charge +3 the passivant has left the vacancy's neighbours, and bonds only to O224. The vacancy has itself moved or spread, so that charge's energies and levels include a rearrangement, which the bare defect's may lack. Bare: In HSE06's charge +1 the stack has rebonded well beyond the defect, and an atom over 5 Å away has moved by over 1 Å. Its energy and levels include that rearrangement. With the passivant: In HSE06's charge +3 every held start rebonded, so that the defect left the site at which it was made, or spread into the glass. A level to a charge that stayed includes that rearrangement, which needn't be undone when the carrier returns. With the passivant: In charge +3 the atoms ended in different forms in HSE06 and r²SCAN, so part of their difference is one of structure.", "HSE06": 3.0}]}, {"quantity": "the energy that passivation takes up, in eV, with atoms exchanged with their elements and the Fermi level at mid-gap in GaN", "methods_and_checks": ["Plane-wave PAW DFT, with waves that fade out about a cutoff of 510 eV and end at 561, the one k-point (¼, ¼, ¼) and 0.01 eV of Gaussian smearing. The meta-GGA r²SCAN and the screened hybrid HSE06 each relaxed all the atoms, at a fixed lattice. The learned potential PET-MAD proposed the forms. Each defect is in its lowest held charge, and a group such as OH is whole unless a note says otherwise. A layer's band edges are calculated apart, in the same functional on a k-mesh, and lined up by the potential at its inner atoms. They are the bulk material's, and lack a thin layer's confinement, though a monolayer's are those of the lone sheet. A crystal's have r²SCAN's shift from spin–orbit coupling, which nothing else has, and a glass's lie in the tails of its bands. Against 10 measured activation energies of H₂'s reaction with dangling bonds and of the H's loss, with zero-point terms, HSE06 was 0.35 eV off on average (16% of their size). That missed our marks, but beat predicting no change between like cases. The others' mean misses were: HISS 0.36 eV (17%), r²SCAN 0.39 eV (18%). At the Si and Ge of a channel, its barriers counted from H₂ in the gas were on average 0.33 eV too low (21%), and its energies to free an H atom 0.48 eV too high (18%). Some of the measured barriers count from H₂ dissolved in the oxide, which could move that first error by 0.1 eV (6%) either way. Those are all in Si, SiGe, SiC or SiO₂, and no other material's, passivant's or step's energy was checked. r²SCAN's anharmonic X–H stretches were on average 2.6% from 12 measured ones, some of them on free surfaces. That failed our check, as it did no better between like cases than predicting no change. Against 10 measured levels of dangling bonds at Si and SiC under SiO₂, HSE06 was 0.58 eV off on average (28% of the gap). That failed our check, as it did no better between like cases than predicting no change. On Si its +1/0 levels were on average 0.31 eV too low (28%), and its 0/−1 levels 0.13 eV too high (12%). On SiC those of a C adatom over a second-layer C, which may not be the measured centre, were 2.01 eV too high (62%). On the hollow site, which was tried afterwards, its +1/0 level was 0.43 eV too low (13%), and its 0/−1 level 0.92 eV too high (28%). Against 46 measured levels of main-group defects in bulk crystals, placed in the middle of such stacks' channels, HSE06 gave a value for 43, and was 0.13 eV off on average (7% of the gap). That missed our marks, but beat predicting no change between like cases. Against 24 measured levels of transition metals placed likewise, HSE06 was 0.18 eV off on average (13% of the gap). That passed our check. Against 9 measured levels in insulators, which are less surely assigned, HSE06 gave a value for 7, and was 0.54 eV off on average (8% of the insulator's calculated gap), mostly too low. That missed our marks, but beat predicting no change between like cases. Against 36 measured valence offsets at insulators, HSE06 was 0.73 eV off on average (36% of their size), mostly too low. That missed our marks, but beat predicting no change between like cases. HSE06's isotropic hyperfine couplings were a median of 22% from 9 measured ones. That missed our marks, but beat predicting no change between like cases. For SiO₂ on the polar faces of GaN, the HSE06 barrier for holes from GaN into amorphous SiO₂, at its (0001) face, is 1.16 eV (53%) under the median of 4 laboratories' measurements, which span 1.4 eV. For SiO₂ on the polar faces of GaN, the HSE06 barrier for holes from GaN into amorphous SiO₂, at its (000-1) face, is 1.60 eV (60%) under the median of 2 laboratories' measurements, which span 1.1 eV. For SiO₂ on the polar faces of GaN, the HSE06 barrier for electrons from GaN into amorphous SiO₂, at its (0001) face, is 0.31 eV (11%) over one laboratory's measurement. For SiO₂ on the polar faces of GaN, the HSE06 barrier for electrons from GaN into amorphous SiO₂, at its (000-1) face, is 1.10 eV (52%) over one laboratory's measurement."], "members": [{"member": "at a depth of 0.7 Å (O153, which was bonded to two Ga and one Si)", "note": "At mid-gap HSE06 has the charge +2 when bare, and +1 with the passivant. In HSE06's charge +3 the passivant has left the vacancy's neighbours, and bonds only to O247. That charge's energies and levels are those of the open vacancy with the passivant beside it. Bare: In HSE06 these atoms have left their sites in the clean stack, by up to 2.9 Å: in charge −2, O243. The energies and levels of such a charge include that rearrangement. With the passivant: In HSE06 these atoms have left their sites in the clean stack, by up to 1.9 Å: in charge −1, H267. The energies and levels of such a charge include that rearrangement.", "HSE06": -1.03, "HISS": -1.08, "r²SCAN": -1.19}, {"member": "at a depth of 1.2 Å (O241, which was bonded to one Ga and one Si)", "note": "At mid-gap HSE06 has the charge +2 when bare, and +3 with the passivant. In HSE06's charge +3 the passivant has left the vacancy's neighbours, and bonds only to O247. That charge's energies and levels are those of the open vacancy with the passivant beside it. With the passivant: In HSE06 these atoms have left their sites in the clean stack, by up to 1.7 Å: in charge +3 and +1, Si204 and O243; in charge −1, O153, Si204 and O243. The energies and levels of such a charge include that rearrangement. With the passivant: In charge +1 the atoms ended in different forms in HSE06 and r²SCAN, so part of their difference is one of structure.", "HSE06": -0.25, "HISS": -0.27, "r²SCAN": -0.43}, {"member": "at a depth of 2.5 Å (O263, which was bonded to two Si)", "note": "At mid-gap HSE06 has the charge +2 when bare, and +1 with the passivant. In HSE06's charge +3 the passivant has left the vacancy's neighbours, and bonds only to O153. That charge's energies and levels are those of the open vacancy with the passivant beside it. In HSE06's charge +2 the passivant has left the vacancy's neighbours, and bonds only to O261. That charge's energies and levels are those of the open vacancy with the passivant beside it. In HSE06's charge +1 the passivant has left the vacancy's neighbours, and bonds only to O261. That charge's energies and levels are those of the open vacancy with the passivant beside it. In HSE06's charge −1 the passivant has left the defect's own atoms, and bonds to Ga144. Bare: In HSE06's charge +2 one of the stack's own H atoms has left its bond (Ga141–H155), which makes another defect. Its energy and levels include that reaction. With the passivant: In charge +1 the atoms ended in different forms in HSE06 and r²SCAN, so part of their difference is one of structure. With the passivant: In HSE06's charge +3 one of the stack's own H atoms has left its bond (Ga141–H155), which makes another defect. Its energy and levels include that reaction.", "HISS": -0.9}, {"member": "at a depth of 5.8 Å (O218, which was bonded to two Si)", "note": "At mid-gap HSE06 has the charge +2 when bare, and +1 with the passivant. In HSE06's charge +3 the passivant has left the vacancy's neighbours, and bonds only to O224. The vacancy has itself moved or spread, so that charge's energies and levels include a rearrangement, which the bare defect's may lack. Bare: In HSE06's charge +1 the stack has rebonded well beyond the defect, and an atom over 5 Å away has moved by over 1 Å. Its energy and levels include that rearrangement. With the passivant: In HSE06's charge +3 every held start rebonded, so that the defect left the site at which it was made, or spread into the glass. A level to a charge that stayed includes that rearrangement, which needn't be undone when the carrier returns. With the passivant: In charge +3 the atoms ended in different forms in HSE06 and r²SCAN, so part of their difference is one of structure."}]}, {"quantity": "the level +3/+1 with the passivant, in eV over the valence edge of GaN", "methods_and_checks": ["Plane-wave PAW DFT, with waves that fade out about a cutoff of 510 eV and end at 561, the one k-point (¼, ¼, ¼) and 0.01 eV of Gaussian smearing. The meta-GGA r²SCAN and the screened hybrid HSE06 each relaxed all the atoms, at a fixed lattice. The learned potential PET-MAD proposed the forms. Each defect is in its lowest held charge, and a group such as OH is whole unless a note says otherwise. A layer's band edges are calculated apart, in the same functional on a k-mesh, and lined up by the potential at its inner atoms. They are the bulk material's, and lack a thin layer's confinement, though a monolayer's are those of the lone sheet. A crystal's have r²SCAN's shift from spin–orbit coupling, which nothing else has, and a glass's lie in the tails of its bands. Against 10 measured activation energies of H₂'s reaction with dangling bonds and of the H's loss, with zero-point terms, HSE06 was 0.35 eV off on average (16% of their size). That missed our marks, but beat predicting no change between like cases. The others' mean misses were: HISS 0.36 eV (17%), r²SCAN 0.39 eV (18%). At the Si and Ge of a channel, its barriers counted from H₂ in the gas were on average 0.33 eV too low (21%), and its energies to free an H atom 0.48 eV too high (18%). Some of the measured barriers count from H₂ dissolved in the oxide, which could move that first error by 0.1 eV (6%) either way. Those are all in Si, SiGe, SiC or SiO₂, and no other material's, passivant's or step's energy was checked. r²SCAN's anharmonic X–H stretches were on average 2.6% from 12 measured ones, some of them on free surfaces. That failed our check, as it did no better between like cases than predicting no change. Against 10 measured levels of dangling bonds at Si and SiC under SiO₂, HSE06 was 0.58 eV off on average (28% of the gap). That failed our check, as it did no better between like cases than predicting no change. On Si its +1/0 levels were on average 0.31 eV too low (28%), and its 0/−1 levels 0.13 eV too high (12%). On SiC those of a C adatom over a second-layer C, which may not be the measured centre, were 2.01 eV too high (62%). On the hollow site, which was tried afterwards, its +1/0 level was 0.43 eV too low (13%), and its 0/−1 level 0.92 eV too high (28%). Against 46 measured levels of main-group defects in bulk crystals, placed in the middle of such stacks' channels, HSE06 gave a value for 43, and was 0.13 eV off on average (7% of the gap). That missed our marks, but beat predicting no change between like cases. Against 24 measured levels of transition metals placed likewise, HSE06 was 0.18 eV off on average (13% of the gap). That passed our check. Against 9 measured levels in insulators, which are less surely assigned, HSE06 gave a value for 7, and was 0.54 eV off on average (8% of the insulator's calculated gap), mostly too low. That missed our marks, but beat predicting no change between like cases. Against 36 measured valence offsets at insulators, HSE06 was 0.73 eV off on average (36% of their size), mostly too low. That missed our marks, but beat predicting no change between like cases. HSE06's isotropic hyperfine couplings were a median of 22% from 9 measured ones. That missed our marks, but beat predicting no change between like cases. For SiO₂ on the polar faces of GaN, the HSE06 barrier for holes from GaN into amorphous SiO₂, at its (0001) face, is 1.16 eV (53%) under the median of 4 laboratories' measurements, which span 1.4 eV. For SiO₂ on the polar faces of GaN, the HSE06 barrier for holes from GaN into amorphous SiO₂, at its (000-1) face, is 1.60 eV (60%) under the median of 2 laboratories' measurements, which span 1.1 eV. For SiO₂ on the polar faces of GaN, the HSE06 barrier for electrons from GaN into amorphous SiO₂, at its (0001) face, is 0.31 eV (11%) over one laboratory's measurement. For SiO₂ on the polar faces of GaN, the HSE06 barrier for electrons from GaN into amorphous SiO₂, at its (000-1) face, is 1.10 eV (52%) over one laboratory's measurement."], "members": [{"member": "at a depth of 0.7 Å (O153, which was bonded to two Ga and one Si)", "note": "In HSE06's charge +3 the passivant has left the vacancy's neighbours, and bonds only to O247. That charge's energies and levels are those of the open vacancy with the passivant beside it. Bare: In HSE06 these atoms have left their sites in the clean stack, by up to 2.9 Å: in charge −2, O243. The energies and levels of such a charge include that rearrangement. With the passivant: In HSE06 these atoms have left their sites in the clean stack, by up to 1.9 Å: in charge −1, H267. The energies and levels of such a charge include that rearrangement.", "HSE06": 1.05, "HISS": 1.44, "TASK": 0.23, "r²SCAN": 0.46}, {"member": "at a depth of 1.2 Å (O241, which was bonded to one Ga and one Si)", "note": "In HSE06's charge +3 the passivant has left the vacancy's neighbours, and bonds only to O247. That charge's energies and levels are those of the open vacancy with the passivant beside it. With the passivant: In HSE06 these atoms have left their sites in the clean stack, by up to 1.7 Å: in charge +3 and +1, Si204 and O243; in charge −1, O153, Si204 and O243. The energies and levels of such a charge include that rearrangement. With the passivant: In charge +1 the atoms ended in different forms in HSE06 and r²SCAN, so part of their difference is one of structure.", "HSE06": 1.63, "HISS": 2.03, "TASK": 0.88, "r²SCAN": 0.99}, {"member": "at a depth of 2.5 Å (O263, which was bonded to two Si)", "note": "In HSE06's charge +3 the passivant has left the vacancy's neighbours, and bonds only to O153. That charge's energies and levels are those of the open vacancy with the passivant beside it. In HSE06's charge +2 the passivant has left the vacancy's neighbours, and bonds only to O261. That charge's energies and levels are those of the open vacancy with the passivant beside it. In HSE06's charge +1 the passivant has left the vacancy's neighbours, and bonds only to O261. That charge's energies and levels are those of the open vacancy with the passivant beside it. In HSE06's charge −1 the passivant has left the defect's own atoms, and bonds to Ga144. Bare: In HSE06's charge +2 one of the stack's own H atoms has left its bond (Ga141–H155), which makes another defect. Its energy and levels include that reaction. With the passivant: In charge +1 the atoms ended in different forms in HSE06 and r²SCAN, so part of their difference is one of structure. With the passivant: In HSE06's charge +3 one of the stack's own H atoms has left its bond (Ga141–H155), which makes another defect. Its energy and levels include that reaction.", "HSE06": 1.52, "HISS": 1.9, "TASK": 1.11, "r²SCAN": 0.91}, {"member": "at a depth of 5.8 Å (O218, which was bonded to two Si)", "note": "In HSE06's charge +3 the passivant has left the vacancy's neighbours, and bonds only to O224. The vacancy has itself moved or spread, so that charge's energies and levels include a rearrangement, which the bare defect's may lack. Bare: In HSE06's charge +1 the stack has rebonded well beyond the defect, and an atom over 5 Å away has moved by over 1 Å. Its energy and levels include that rearrangement. With the passivant: In HSE06's charge +3 every held start rebonded, so that the defect left the site at which it was made, or spread into the glass. A level to a charge that stayed includes that rearrangement, which needn't be undone when the carrier returns. With the passivant: In charge +3 the atoms ended in different forms in HSE06 and r²SCAN, so part of their difference is one of structure.", "HSE06": 1.51, "HISS": 2.0, "TASK": 0.99}]}, {"quantity": "the level +1/0 with the passivant, in eV over the valence edge of GaN", "methods_and_checks": ["Plane-wave PAW DFT, with waves that fade out about a cutoff of 510 eV and end at 561, the one k-point (¼, ¼, ¼) and 0.01 eV of Gaussian smearing. The meta-GGA r²SCAN and the screened hybrid HSE06 each relaxed all the atoms, at a fixed lattice. The learned potential PET-MAD proposed the forms. Each defect is in its lowest held charge, and a group such as OH is whole unless a note says otherwise. A layer's band edges are calculated apart, in the same functional on a k-mesh, and lined up by the potential at its inner atoms. They are the bulk material's, and lack a thin layer's confinement, though a monolayer's are those of the lone sheet. A crystal's have r²SCAN's shift from spin–orbit coupling, which nothing else has, and a glass's lie in the tails of its bands. Against 10 measured activation energies of H₂'s reaction with dangling bonds and of the H's loss, with zero-point terms, HSE06 was 0.35 eV off on average (16% of their size). That missed our marks, but beat predicting no change between like cases. The others' mean misses were: HISS 0.36 eV (17%), r²SCAN 0.39 eV (18%). At the Si and Ge of a channel, its barriers counted from H₂ in the gas were on average 0.33 eV too low (21%), and its energies to free an H atom 0.48 eV too high (18%). Some of the measured barriers count from H₂ dissolved in the oxide, which could move that first error by 0.1 eV (6%) either way. Those are all in Si, SiGe, SiC or SiO₂, and no other material's, passivant's or step's energy was checked. r²SCAN's anharmonic X–H stretches were on average 2.6% from 12 measured ones, some of them on free surfaces. That failed our check, as it did no better between like cases than predicting no change. Against 10 measured levels of dangling bonds at Si and SiC under SiO₂, HSE06 was 0.58 eV off on average (28% of the gap). That failed our check, as it did no better between like cases than predicting no change. On Si its +1/0 levels were on average 0.31 eV too low (28%), and its 0/−1 levels 0.13 eV too high (12%). On SiC those of a C adatom over a second-layer C, which may not be the measured centre, were 2.01 eV too high (62%). On the hollow site, which was tried afterwards, its +1/0 level was 0.43 eV too low (13%), and its 0/−1 level 0.92 eV too high (28%). Against 46 measured levels of main-group defects in bulk crystals, placed in the middle of such stacks' channels, HSE06 gave a value for 43, and was 0.13 eV off on average (7% of the gap). That missed our marks, but beat predicting no change between like cases. Against 24 measured levels of transition metals placed likewise, HSE06 was 0.18 eV off on average (13% of the gap). That passed our check. Against 9 measured levels in insulators, which are less surely assigned, HSE06 gave a value for 7, and was 0.54 eV off on average (8% of the insulator's calculated gap), mostly too low. That missed our marks, but beat predicting no change between like cases. Against 36 measured valence offsets at insulators, HSE06 was 0.73 eV off on average (36% of their size), mostly too low. That missed our marks, but beat predicting no change between like cases. HSE06's isotropic hyperfine couplings were a median of 22% from 9 measured ones. That missed our marks, but beat predicting no change between like cases. For SiO₂ on the polar faces of GaN, the HSE06 barrier for holes from GaN into amorphous SiO₂, at its (0001) face, is 1.16 eV (53%) under the median of 4 laboratories' measurements, which span 1.4 eV. For SiO₂ on the polar faces of GaN, the HSE06 barrier for holes from GaN into amorphous SiO₂, at its (000-1) face, is 1.60 eV (60%) under the median of 2 laboratories' measurements, which span 1.1 eV. For SiO₂ on the polar faces of GaN, the HSE06 barrier for electrons from GaN into amorphous SiO₂, at its (0001) face, is 0.31 eV (11%) over one laboratory's measurement. For SiO₂ on the polar faces of GaN, the HSE06 barrier for electrons from GaN into amorphous SiO₂, at its (000-1) face, is 1.10 eV (52%) over one laboratory's measurement."], "members": [{"member": "at a depth of 0.7 Å (O153, which was bonded to two Ga and one Si)", "note": "In HSE06 these two charges are never the lowest together. In HSE06's charge +3 the passivant has left the vacancy's neighbours, and bonds only to O247. That charge's energies and levels are those of the open vacancy with the passivant beside it. Bare: In HSE06 these atoms have left their sites in the clean stack, by up to 2.9 Å: in charge −2, O243. The energies and levels of such a charge include that rearrangement. With the passivant: In HSE06 these atoms have left their sites in the clean stack, by up to 1.9 Å: in charge −1, H267. The energies and levels of such a charge include that rearrangement.", "HSE06": 2.82, "HISS": 3.31, "TASK": 2.22, "r²SCAN": 2.13}, {"member": "at a depth of 1.2 Å (O241, which was bonded to one Ga and one Si)", "note": "In HSE06 these two charges are never the lowest together. In HSE06's charge +3 the passivant has left the vacancy's neighbours, and bonds only to O247. That charge's energies and levels are those of the open vacancy with the passivant beside it. With the passivant: In HSE06 these atoms have left their sites in the clean stack, by up to 1.7 Å: in charge +3 and +1, Si204 and O243; in charge −1, O153, Si204 and O243. The energies and levels of such a charge include that rearrangement. With the passivant: In charge +1 the atoms ended in different forms in HSE06 and r²SCAN, so part of their difference is one of structure.", "HSE06": 3.13, "HISS": 3.76, "TASK": 2.62, "r²SCAN": 2.39}, {"member": "at a depth of 2.5 Å (O263, which was bonded to two Si)", "note": "In HSE06 these two charges are never the lowest together. In HSE06's charge +3 the passivant has left the vacancy's neighbours, and bonds only to O153. That charge's energies and levels are those of the open vacancy with the passivant beside it. In HSE06's charge +2 the passivant has left the vacancy's neighbours, and bonds only to O261. That charge's energies and levels are those of the open vacancy with the passivant beside it. In HSE06's charge +1 the passivant has left the vacancy's neighbours, and bonds only to O261. That charge's energies and levels are those of the open vacancy with the passivant beside it. In HSE06's charge −1 the passivant has left the defect's own atoms, and bonds to Ga144. Bare: In HSE06's charge +2 one of the stack's own H atoms has left its bond (Ga141–H155), which makes another defect. Its energy and levels include that reaction. With the passivant: In charge +1 the atoms ended in different forms in HSE06 and r²SCAN, so part of their difference is one of structure. With the passivant: In HSE06's charge +3 one of the stack's own H atoms has left its bond (Ga141–H155), which makes another defect. Its energy and levels include that reaction.", "HSE06": 3.19, "HISS": 3.54, "TASK": 1.95, "r²SCAN": 2.45}, {"member": "at a depth of 5.8 Å (O218, which was bonded to two Si)", "note": "In HSE06 these two charges are never the lowest together. In HSE06's charge +3 the passivant has left the vacancy's neighbours, and bonds only to O224. The vacancy has itself moved or spread, so that charge's energies and levels include a rearrangement, which the bare defect's may lack. Bare: In HSE06's charge +1 the stack has rebonded well beyond the defect, and an atom over 5 Å away has moved by over 1 Å. Its energy and levels include that rearrangement. With the passivant: In HSE06's charge +3 every held start rebonded, so that the defect left the site at which it was made, or spread into the glass. A level to a charge that stayed includes that rearrangement, which needn't be undone when the carrier returns. With the passivant: In charge +3 the atoms ended in different forms in HSE06 and r²SCAN, so part of their difference is one of structure.", "HISS": 3.45, "TASK": 2.91, "r²SCAN": 2.67}]}, {"quantity": "the level +1/−1 with the passivant, in eV over the valence edge of GaN", "methods_and_checks": ["Plane-wave PAW DFT, with waves that fade out about a cutoff of 510 eV and end at 561, the one k-point (¼, ¼, ¼) and 0.01 eV of Gaussian smearing. The meta-GGA r²SCAN and the screened hybrid HSE06 each relaxed all the atoms, at a fixed lattice. The learned potential PET-MAD proposed the forms. Each defect is in its lowest held charge, and a group such as OH is whole unless a note says otherwise. A layer's band edges are calculated apart, in the same functional on a k-mesh, and lined up by the potential at its inner atoms. They are the bulk material's, and lack a thin layer's confinement, though a monolayer's are those of the lone sheet. A crystal's have r²SCAN's shift from spin–orbit coupling, which nothing else has, and a glass's lie in the tails of its bands. Against 10 measured activation energies of H₂'s reaction with dangling bonds and of the H's loss, with zero-point terms, HSE06 was 0.35 eV off on average (16% of their size). That missed our marks, but beat predicting no change between like cases. The others' mean misses were: HISS 0.36 eV (17%), r²SCAN 0.39 eV (18%). At the Si and Ge of a channel, its barriers counted from H₂ in the gas were on average 0.33 eV too low (21%), and its energies to free an H atom 0.48 eV too high (18%). Some of the measured barriers count from H₂ dissolved in the oxide, which could move that first error by 0.1 eV (6%) either way. Those are all in Si, SiGe, SiC or SiO₂, and no other material's, passivant's or step's energy was checked. r²SCAN's anharmonic X–H stretches were on average 2.6% from 12 measured ones, some of them on free surfaces. That failed our check, as it did no better between like cases than predicting no change. Against 10 measured levels of dangling bonds at Si and SiC under SiO₂, HSE06 was 0.58 eV off on average (28% of the gap). That failed our check, as it did no better between like cases than predicting no change. On Si its +1/0 levels were on average 0.31 eV too low (28%), and its 0/−1 levels 0.13 eV too high (12%). On SiC those of a C adatom over a second-layer C, which may not be the measured centre, were 2.01 eV too high (62%). On the hollow site, which was tried afterwards, its +1/0 level was 0.43 eV too low (13%), and its 0/−1 level 0.92 eV too high (28%). Against 46 measured levels of main-group defects in bulk crystals, placed in the middle of such stacks' channels, HSE06 gave a value for 43, and was 0.13 eV off on average (7% of the gap). That missed our marks, but beat predicting no change between like cases. Against 24 measured levels of transition metals placed likewise, HSE06 was 0.18 eV off on average (13% of the gap). That passed our check. Against 9 measured levels in insulators, which are less surely assigned, HSE06 gave a value for 7, and was 0.54 eV off on average (8% of the insulator's calculated gap), mostly too low. That missed our marks, but beat predicting no change between like cases. Against 36 measured valence offsets at insulators, HSE06 was 0.73 eV off on average (36% of their size), mostly too low. That missed our marks, but beat predicting no change between like cases. HSE06's isotropic hyperfine couplings were a median of 22% from 9 measured ones. That missed our marks, but beat predicting no change between like cases. For SiO₂ on the polar faces of GaN, the HSE06 barrier for holes from GaN into amorphous SiO₂, at its (0001) face, is 1.16 eV (53%) under the median of 4 laboratories' measurements, which span 1.4 eV. For SiO₂ on the polar faces of GaN, the HSE06 barrier for holes from GaN into amorphous SiO₂, at its (000-1) face, is 1.60 eV (60%) under the median of 2 laboratories' measurements, which span 1.1 eV. For SiO₂ on the polar faces of GaN, the HSE06 barrier for electrons from GaN into amorphous SiO₂, at its (0001) face, is 0.31 eV (11%) over one laboratory's measurement. For SiO₂ on the polar faces of GaN, the HSE06 barrier for electrons from GaN into amorphous SiO₂, at its (000-1) face, is 1.10 eV (52%) over one laboratory's measurement."], "members": [{"member": "at a depth of 0.7 Å (O153, which was bonded to two Ga and one Si)", "note": "In HSE06's charge +3 the passivant has left the vacancy's neighbours, and bonds only to O247. That charge's energies and levels are those of the open vacancy with the passivant beside it. Bare: In HSE06 these atoms have left their sites in the clean stack, by up to 2.9 Å: in charge −2, O243. The energies and levels of such a charge include that rearrangement. With the passivant: In HSE06 these atoms have left their sites in the clean stack, by up to 1.9 Å: in charge −1, H267. The energies and levels of such a charge include that rearrangement.", "HSE06": 2.6, "HISS": 3.09, "TASK": 2.1, "r²SCAN": 1.98}, {"member": "at a depth of 1.2 Å (O241, which was bonded to one Ga and one Si)", "note": "In HSE06's charge +3 the passivant has left the vacancy's neighbours, and bonds only to O247. That charge's energies and levels are those of the open vacancy with the passivant beside it. With the passivant: In HSE06 these atoms have left their sites in the clean stack, by up to 1.7 Å: in charge +3 and +1, Si204 and O243; in charge −1, O153, Si204 and O243. The energies and levels of such a charge include that rearrangement. With the passivant: In charge +1 the atoms ended in different forms in HSE06 and r²SCAN, so part of their difference is one of structure.", "HSE06": 2.89, "HISS": 3.47, "TASK": 2.3, "r²SCAN": 2.27}, {"member": "at a depth of 2.5 Å (O263, which was bonded to two Si)", "note": "In HSE06's charge +3 the passivant has left the vacancy's neighbours, and bonds only to O153. That charge's energies and levels are those of the open vacancy with the passivant beside it. In HSE06's charge +2 the passivant has left the vacancy's neighbours, and bonds only to O261. That charge's energies and levels are those of the open vacancy with the passivant beside it. In HSE06's charge +1 the passivant has left the vacancy's neighbours, and bonds only to O261. That charge's energies and levels are those of the open vacancy with the passivant beside it. In HSE06's charge −1 the passivant has left the defect's own atoms, and bonds to Ga144. Bare: In HSE06's charge +2 one of the stack's own H atoms has left its bond (Ga141–H155), which makes another defect. Its energy and levels include that reaction. With the passivant: In charge +1 the atoms ended in different forms in HSE06 and r²SCAN, so part of their difference is one of structure. With the passivant: In HSE06's charge +3 one of the stack's own H atoms has left its bond (Ga141–H155), which makes another defect. Its energy and levels include that reaction.", "HSE06": 2.62, "HISS": 3.01, "TASK": 1.88, "r²SCAN": 2.0}, {"member": "at a depth of 5.8 Å (O218, which was bonded to two Si)", "note": "In HSE06's charge +3 the passivant has left the vacancy's neighbours, and bonds only to O224. The vacancy has itself moved or spread, so that charge's energies and levels include a rearrangement, which the bare defect's may lack. Bare: In HSE06's charge +1 the stack has rebonded well beyond the defect, and an atom over 5 Å away has moved by over 1 Å. Its energy and levels include that rearrangement. With the passivant: In HSE06's charge +3 every held start rebonded, so that the defect left the site at which it was made, or spread into the glass. A level to a charge that stayed includes that rearrangement, which needn't be undone when the carrier returns. With the passivant: In charge +3 the atoms ended in different forms in HSE06 and r²SCAN, so part of their difference is one of structure.", "HSE06": 3.07, "HISS": 3.36, "TASK": 2.77, "r²SCAN": 2.55}], "agreement": {"margin": 0.05, "HISS against HSE06": {"on_each_member's_sign": {"agree": 4, "disagree": 0}, "on_each_pair's_order": {"agree": 4, "disagree": 1, "too_close_to_tell": 1}, "mean_difference": 0.437, "mean_absolute_difference_as_percent_of_the_mean_size": 15.7, "mean_absolute_difference_in_changes_between_members_as_percent_of_their_mean_size": 57.7}, "TASK against HSE06": {"on_each_member's_sign": {"agree": 4, "disagree": 0}, "on_each_pair's_order": {"agree": 5, "disagree": 0, "too_close_to_tell": 1}, "mean_difference": -0.533, "mean_absolute_difference_as_percent_of_the_mean_size": 19.1, "mean_absolute_difference_in_changes_between_members_as_percent_of_their_mean_size": 83.9}, "r²SCAN against HSE06": {"on_each_member's_sign": {"agree": 4, "disagree": 0}, "on_each_pair's_order": {"agree": 5, "disagree": 0, "too_close_to_tell": 1}, "mean_difference": -0.595, "mean_absolute_difference_as_percent_of_the_mean_size": 21.3, "mean_absolute_difference_in_changes_between_members_as_percent_of_their_mean_size": 17.9}}}, {"quantity": "the level 0/−1 with the passivant, in eV over the valence edge of GaN", "methods_and_checks": ["Plane-wave PAW DFT, with waves that fade out about a cutoff of 510 eV and end at 561, the one k-point (¼, ¼, ¼) and 0.01 eV of Gaussian smearing. The meta-GGA r²SCAN and the screened hybrid HSE06 each relaxed all the atoms, at a fixed lattice. The learned potential PET-MAD proposed the forms. Each defect is in its lowest held charge, and a group such as OH is whole unless a note says otherwise. A layer's band edges are calculated apart, in the same functional on a k-mesh, and lined up by the potential at its inner atoms. They are the bulk material's, and lack a thin layer's confinement, though a monolayer's are those of the lone sheet. A crystal's have r²SCAN's shift from spin–orbit coupling, which nothing else has, and a glass's lie in the tails of its bands. Against 10 measured activation energies of H₂'s reaction with dangling bonds and of the H's loss, with zero-point terms, HSE06 was 0.35 eV off on average (16% of their size). That missed our marks, but beat predicting no change between like cases. The others' mean misses were: HISS 0.36 eV (17%), r²SCAN 0.39 eV (18%). At the Si and Ge of a channel, its barriers counted from H₂ in the gas were on average 0.33 eV too low (21%), and its energies to free an H atom 0.48 eV too high (18%). Some of the measured barriers count from H₂ dissolved in the oxide, which could move that first error by 0.1 eV (6%) either way. Those are all in Si, SiGe, SiC or SiO₂, and no other material's, passivant's or step's energy was checked. r²SCAN's anharmonic X–H stretches were on average 2.6% from 12 measured ones, some of them on free surfaces. That failed our check, as it did no better between like cases than predicting no change. Against 10 measured levels of dangling bonds at Si and SiC under SiO₂, HSE06 was 0.58 eV off on average (28% of the gap). That failed our check, as it did no better between like cases than predicting no change. On Si its +1/0 levels were on average 0.31 eV too low (28%), and its 0/−1 levels 0.13 eV too high (12%). On SiC those of a C adatom over a second-layer C, which may not be the measured centre, were 2.01 eV too high (62%). On the hollow site, which was tried afterwards, its +1/0 level was 0.43 eV too low (13%), and its 0/−1 level 0.92 eV too high (28%). Against 46 measured levels of main-group defects in bulk crystals, placed in the middle of such stacks' channels, HSE06 gave a value for 43, and was 0.13 eV off on average (7% of the gap). That missed our marks, but beat predicting no change between like cases. Against 24 measured levels of transition metals placed likewise, HSE06 was 0.18 eV off on average (13% of the gap). That passed our check. Against 9 measured levels in insulators, which are less surely assigned, HSE06 gave a value for 7, and was 0.54 eV off on average (8% of the insulator's calculated gap), mostly too low. That missed our marks, but beat predicting no change between like cases. Against 36 measured valence offsets at insulators, HSE06 was 0.73 eV off on average (36% of their size), mostly too low. That missed our marks, but beat predicting no change between like cases. HSE06's isotropic hyperfine couplings were a median of 22% from 9 measured ones. That missed our marks, but beat predicting no change between like cases. For SiO₂ on the polar faces of GaN, the HSE06 barrier for holes from GaN into amorphous SiO₂, at its (0001) face, is 1.16 eV (53%) under the median of 4 laboratories' measurements, which span 1.4 eV. For SiO₂ on the polar faces of GaN, the HSE06 barrier for holes from GaN into amorphous SiO₂, at its (000-1) face, is 1.60 eV (60%) under the median of 2 laboratories' measurements, which span 1.1 eV. For SiO₂ on the polar faces of GaN, the HSE06 barrier for electrons from GaN into amorphous SiO₂, at its (0001) face, is 0.31 eV (11%) over one laboratory's measurement. For SiO₂ on the polar faces of GaN, the HSE06 barrier for electrons from GaN into amorphous SiO₂, at its (000-1) face, is 1.10 eV (52%) over one laboratory's measurement."], "members": [{"member": "at a depth of 0.7 Å (O153, which was bonded to two Ga and one Si)", "note": "In HSE06 these two charges are never the lowest together. In HSE06's charge +3 the passivant has left the vacancy's neighbours, and bonds only to O247. That charge's energies and levels are those of the open vacancy with the passivant beside it. Bare: In HSE06 these atoms have left their sites in the clean stack, by up to 2.9 Å: in charge −2, O243. The energies and levels of such a charge include that rearrangement. With the passivant: In HSE06 these atoms have left their sites in the clean stack, by up to 1.9 Å: in charge −1, H267. The energies and levels of such a charge include that rearrangement.", "HSE06": 2.39, "HISS": 2.88, "TASK": 1.98, "r²SCAN": 1.82}, {"member": "at a depth of 1.2 Å (O241, which was bonded to one Ga and one Si)", "note": "In HSE06 these two charges are never the lowest together. In HSE06's charge +3 the passivant has left the vacancy's neighbours, and bonds only to O247. That charge's energies and levels are those of the open vacancy with the passivant beside it. With the passivant: In HSE06 these atoms have left their sites in the clean stack, by up to 1.7 Å: in charge +3 and +1, Si204 and O243; in charge −1, O153, Si204 and O243. The energies and levels of such a charge include that rearrangement. With the passivant: In charge +1 the atoms ended in different forms in HSE06 and r²SCAN, so part of their difference is one of structure.", "HSE06": 2.65, "HISS": 3.18, "TASK": 1.99, "r²SCAN": 2.14}, {"member": "at a depth of 2.5 Å (O263, which was bonded to two Si)", "note": "In HSE06 these two charges are never the lowest together. In HSE06's charge +3 the passivant has left the vacancy's neighbours, and bonds only to O153. That charge's energies and levels are those of the open vacancy with the passivant beside it. In HSE06's charge +2 the passivant has left the vacancy's neighbours, and bonds only to O261. That charge's energies and levels are those of the open vacancy with the passivant beside it. In HSE06's charge +1 the passivant has left the vacancy's neighbours, and bonds only to O261. That charge's energies and levels are those of the open vacancy with the passivant beside it. In HSE06's charge −1 the passivant has left the defect's own atoms, and bonds to Ga144. Bare: In HSE06's charge +2 one of the stack's own H atoms has left its bond (Ga141–H155), which makes another defect. Its energy and levels include that reaction. With the passivant: In charge +1 the atoms ended in different forms in HSE06 and r²SCAN, so part of their difference is one of structure. With the passivant: In HSE06's charge +3 one of the stack's own H atoms has left its bond (Ga141–H155), which makes another defect. Its energy and levels include that reaction.", "HSE06": 2.05, "HISS": 2.49, "TASK": 1.82, "r²SCAN": 1.56}, {"member": "at a depth of 5.8 Å (O218, which was bonded to two Si)", "note": "In HSE06 these two charges are never the lowest together. In HSE06's charge +3 the passivant has left the vacancy's neighbours, and bonds only to O224. The vacancy has itself moved or spread, so that charge's energies and levels include a rearrangement, which the bare defect's may lack. Bare: In HSE06's charge +1 the stack has rebonded well beyond the defect, and an atom over 5 Å away has moved by over 1 Å. Its energy and levels include that rearrangement. With the passivant: In HSE06's charge +3 every held start rebonded, so that the defect left the site at which it was made, or spread into the glass. A level to a charge that stayed includes that rearrangement, which needn't be undone when the carrier returns. With the passivant: In charge +3 the atoms ended in different forms in HSE06 and r²SCAN, so part of their difference is one of structure.", "HSE06": 2.89, "HISS": 3.26, "TASK": 2.63, "r²SCAN": 2.42}], "agreement": {"margin": 0.05, "HISS against HSE06": {"on_each_member's_sign": {"agree": 4, "disagree": 0}, "on_each_pair's_order": {"agree": 6, "disagree": 0}, "mean_difference": 0.458, "mean_absolute_difference_as_percent_of_the_mean_size": 18.3, "mean_absolute_difference_in_changes_between_members_as_percent_of_their_mean_size": 19.1}, "TASK against HSE06": {"on_each_member's_sign": {"agree": 4, "disagree": 0}, "on_each_pair's_order": {"agree": 5, "disagree": 0, "too_close_to_tell": 1}, "mean_difference": -0.39, "mean_absolute_difference_as_percent_of_the_mean_size": 15.6, "mean_absolute_difference_in_changes_between_members_as_percent_of_their_mean_size": 51.8}, "r²SCAN against HSE06": {"on_each_member's_sign": {"agree": 4, "disagree": 0}, "on_each_pair's_order": {"agree": 6, "disagree": 0}, "mean_difference": -0.51, "mean_absolute_difference_as_percent_of_the_mean_size": 20.4, "mean_absolute_difference_in_changes_between_members_as_percent_of_their_mean_size": 11.5}}}]}